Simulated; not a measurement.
{"formula": "MgFePd6", "space_group": "P4/mmm", "property": "magnetic ground state among collinear orders", "method": {"name": "r²SCAN", "program": "dft", "known_error": "On metals of V to Ni other than oxides and halides in our tests, it told rightly whether a magnet has a net moment or is an antiferromagnet in 82 of 96, made strong magnets' net moments 14% too large on average, and gave moments to 13 of 22 that have no magnetic order. Its competing phases and elements may have used any of our builds. Put on one zero, their energies agreed within 0.13 meV per atom in nine of ten, but about one magnetic run in fifty ended in another state."}, "notes": ["The moments are spins alone, and a site's is that within a sphere whose radius is about 0.4 of its atom's shortest bond.", "A label such as Pd1 counts that element's sites, in the structure's order.", "Moments that are too large can reverse the polarisation's sign, as they do in iron.", "r²SCAN puts the magnetic metals Cr, Fe and Co too low in energy beside many of their compounds, so one that has been made can seem unstable, most of all where that element is among its competing phases.", "In our tests r²SCAN made most magnetic metals' net moments too large, a few by over half. A weak moment can be several times too large, and even a large one may not be real."], "caution": "Some of these results are doubtful; see the notes after them.", "values": {"magnetic_order": "ferromagnetic", "kind_of_order_is_decided_in_this_method": true, "net_moment_μB_per_formula_unit": 4.7, "magnetisation_T": 0.46, "site_moments_μB": {"Mg": -0.03, "Fe": 3.53, "Pd1": 0.15, "Pd2": 0.3, "Pd3": 0.26}, "spin_polarisation_at_fermi_level_percent": -37, "list_of_orders": [{"order": "parallel spins", "energy_meV_per_magnetic_atom": 0}, {"order": "spins opposed in none of the Fe–Fe pairs at 3.91 Å and half at 7.74 Å", "energy_meV_per_magnetic_atom": 34}, {"order": "spins opposed in none of the Fe–Fe pairs at 3.91 Å and all at 7.74 Å", "energy_meV_per_magnetic_atom": 58}, {"order": "spins opposed in half of the Fe–Fe pairs at 3.91 Å and none at 7.74 Å", "energy_meV_per_magnetic_atom": 103}, {"order": "spins opposed in all of the Fe–Fe pairs at 3.91 Å and none at 7.74 Å", "energy_meV_per_magnetic_atom": 149}]}, "structure": {"cell": {"a": 3.904, "c": 7.754}, "sites": [["Mg", "1a", 0, 0, 0], ["Fe", "1b", 0, 0, 0.5], ["Pd", "1c", 0.5, 0.5, 0], ["Pd", "1d", 0.5, 0.5, 0.5], ["Pd", "4i", 0, 0.5, 0.2581]], "relaxed_in": "r²SCAN", "starting_structure": "a calculated one from the Alexandria database"}, "ground_state": {"method": "r²SCAN", "program": "dft", "energy_above_hull_meV_per_atom": 7}, "notes_on_the_results": {"notes": ["By their coarse meshes of k-points, the list's energies can be several meV off.", "The polarisation is averaged over about 0.1 eV, and is negative since it favours the minority spin.", "This is the lowest state found from eight collinear starts. The list's distances and energies, per Fe, are from rougher runs with fewer k-points, on the structure relaxed from parallel spins. With the two compared states relaxed and with the full k-points, the best other state of short period (spins opposed in none of the pairs at 3.91 Å and all at 7.74 Å) lies 56 meV per Fe higher. An order that turns over less often, as with two layers up and two down, or unevenly, as with one spin in four, lies closer to parallel spins, at +34 meV per Fe in the rougher runs, but isn't counted as the best other state. The list leaves out further states, from +105 up."]}}